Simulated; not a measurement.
{"formula": "AgGaOS", "space_group": "P2_1/c", "property": "large polarons", "method": {"name": "r²SCAN, by Fröhlich's model and Feynman's solution of it, from the band masses, the Born charges and the vibrations at Γ", "program": "dft", "known_error": "In our tests on six simple semiconductors and halides, the electrons' coupling lay within 20% of the value that follows from measurements in five (listed by Devreese, arXiv:cond-mat/0004497) and was half of it in CuCl (whose measured phonon we took from memory), and holes, edges of d or f bands and compounds of Pb, Bi or Po weren't tested."}, "notes": ["Masses are in electron masses, at the polar phonons' energy from each band edge, and α is the Fröhlich coupling. The model leaves out short-range forces, which can trap a carrier whatever its α.", "Here k is in the reciprocal vectors of the cell that is given.", "The remaining notes are on the crystal's structure and ground state.", "r²SCAN puts Cu's and Ag's filled d levels too high, so such a compound's gap is typically 0.6 to 1.1 eV too narrow, and can close."], "caution": "Some of these results are doubtful; see the notes after them.", "values": {"electron_frohlich_coupling": 1.02, "electron_polaron_binding_meV": 34, "electron_polaron_mass_m_e": 0.37, "hole_frohlich_coupling": 2.41, "hole_polaron_binding_meV": 83, "hole_polaron_mass_m_e": 2.6, "mean_longitudinal_polar_phonon_meV": 33}, "structure": {"cell": {"a": 9.218, "b": 5.508, "c": 5.834, "beta": 98.09}, "sites": [["Ag", "4e", 0.0398, 0.2183, 0.3365], ["Ga", "4e", 0.3992, 0.0887, 0.3128], ["O", "4e", 0.4578, 0.1626, 0.6294], ["S", "4e", 0.1906, 0.5384, 0.6181]], "relaxed_in": "r²SCAN", "starting_structure": "a calculated one from the Open Quantum Materials Database"}, "ground_state": {"method": "r²SCAN", "program": "dft", "energy_above_hull_meV_per_atom": 103, "magnetic_order": "none"}, "notes_on_the_results": {"notes": ["ε∞ is 5.39 and ε₀ is 9.59, and 1/ε∞ − 1/ε₀, as a mean over directions, is 0.0800. The longitudinal polar modes that screen most lie between 10 and 84 meV. One mean stands for them only roughly.", "Electrons, at Γ: the conductivity mass is 0.31, and α uses ⟨√m⟩² = 0.32. Summed over the polar modes, α is 1.02, and with a mean phonon of 32 meV the length √(ħ/2mω) is 19.2 Å. The polaron is bound by 33.5 meV, and its mass is 0.37.", "Holes, at a point near k = (0.4, 0.31, −0.31): the conductivity mass is 1.3, and α uses ⟨√m⟩² = 1.8. Summed over the polar modes, α is 2.41, and with a mean phonon of 33 meV the length √(ħ/2mω) is 8.0 Å. The polaron is bound by 82.7 meV, and its mass is 2.6. With the band's anisotropy, the coupling is taken to add to the polaron's mass as α = 3.31 would in a round band. By direction and band, the masses run from about 0.54 to 5.4 or more, so one mass stands for them only roughly.", "The lowest vibration at Γ, at 9i cm⁻¹, is too near zero to tell whether the crystal would distort.", "With so narrow a calculated gap, ε∞ and a light band's mass can be far off, and the polarons' values with them.", "The remaining notes are on the crystal's structure and ground state.", "The crystal's relaxation began in space group P2_1 with 16 atoms in the primitive cell, and ended within 0.03 Å of the higher symmetry of space group P2_1/c.", "Started from a learned potential's guess instead, DFT relaxes the crystal into another form, with space group P2_1/c and 18.66 Å³ per atom, which is 7 meV per atom lower, and which the energy above the hull doesn't count."]}, "run_times": {"this_property": ["r²SCAN DFPT Γ-point phonons, permittivity and Born charges with their ground state (16 atoms, 90 k-points, further k-points of its own for the field's response): 8 s on one H100 GPU.", "r²SCAN single point with band energies, 2 runs (16 atoms, 36 k-points): 13 s (bands at 105 k-points) and 25 s (bands at 393 k-points) on 16 vCPUs (AMD EPYC).", "r²SCAN single point with band energies (16 atoms, 36 k-points, bands at 1 k-point): 9 s on 4 vCPUs (AMD EPYC).", "Together these used 11 vCPU-minutes and 8 s of an H100."]}}